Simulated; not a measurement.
{"formula": "Ba12SrCa6", "space_group": "R-3", "property": "Bader charges", "method": {"name": "r²SCAN, with Bader's analysis of the density", "program": "our DFT code", "known_error": "In our tests on over 100 crystals, our DFT code's and VASP's mean charges of an element differed by 0.01 e in the median, and by about 0.3 e at most, in perchlorates, where our DFT code's match a calculation with all the electrons."}, "notes": ["Sites are numbered by element in the order of the structure's list, and are given only where an element's atoms differ by 0.05 e or more.", "A Bader charge is not an oxidation state: in a salt it's usually smaller, and in an alloy it also counts how the atoms share the space.", "Our own script averages the atoms' charges, and gives any maximum of the density on a bond between two like atoms of a non-metal or metalloid to those atoms.", "Electrons between the atoms, as in an electride, count as an atom's unless the density has a maximum there."], "caution": "Some of these results are doubtful; see the notes after them.", "structure": {"cell": {"a": 18.972, "c": 10.66}, "sites": [["Ba", "18f", 0.014, 0.1428, 0.6611], ["Ba", "18f", 0.0679, 0.5597, 0.6727], ["Sr", "3a", 0, 0, 0], ["Ca", "18f", 0.0365, 0.2863, 0.3264]], "relaxed_in": "r²SCAN", "starting_structure": "a calculated one from the Alexandria database"}, "values": {"mean_charges_e": {"Ba": 0.36, "Sr": null, "Ca": -0.63}, "charges_of_unlike_sites_e": {"Ba1": 0.29, "Ba2": 0.43}, "mean_basin_volumes_Å3": {"Ba": 53.5, "Sr": 57.0, "Ca": 65.9}, "electrons_outside_the_atoms_per_formula_unit": null}, "ground_state": {"method": "r²SCAN", "program": "our DFT code", "energy_above_hull_meV_per_atom": 26, "magnetic_order": "antiferromagnetic"}, "notes_on_the_results": {"notes": ["The density has maxima away from the nuclei, whose 0.56 electrons per formula unit belong to no atom.", "Some are so faint that a small change of the density could remove them. Sr has +0.03 e with them and about −0.09 without, so its charge is not settled.", "The remaining notes are on the crystal's structure and ground state.", "Only some starts reach its moments, and DFT often gives such a metal moments that the real one lacks, so this one's may not be real."]}, "run_times": {"this_property": ["Our DFT code, r²SCAN single point with Bader charges (38 atoms, 54 k-points, spin-polarised): 64 min on 16 vCPUs (Intel Xeon)."]}}